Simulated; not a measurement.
{"formula": "BiCdSe2Br", "space_group": "C2/m", "property": "refractive index and optical absorption", "method": {"name": "r²SCAN+rVV10 by independent particles, moved to HSE06's gap, without excitons, local fields, phonons or spin–orbit coupling", "program": "dft", "known_error": "In our tests on 54 crystals with direct gaps over 1.2 eV, it missed the refractive index measured below the gap by 3% on average, while Abbe numbers were about a quarter too high, and absorption near the edge was often only half the measured."}, "notes": ["If p, d or f levels of Bi form a band edge, spin–orbit coupling mixes them, which can brighten a weak or forbidden transition, though not one that parity forbids.", "The onsets share the error of HSE06's gap. In our tests on 56 compounds of Tl, Pb or Bi, HSE06 without spin–orbit coupling missed the measured gap by 0.5 eV on average, and was usually too wide.", "Coordinates of k are in the reciprocal axes of the conventional cell.", "The remaining notes are on the crystal's structure and ground state.", "Without spin–orbit coupling, the gap in r²SCAN+rVV10 of a compound of Pb, Bi or Po can be far wider than the real one, as it is in PbTe and Bi₂Te₃.", "With spin–orbit coupling a gap in r²SCAN+rVV10 is usually too narrow, so it needn't be nearer the real one than the gap without."], "caution": "Some of these results are doubtful; see the notes after them.", "structure": {"cell": {"a": 13.326, "b": 4.122, "c": 9.916, "beta": 90.33}, "sites": [["Bi", "4i", 0.2773, 0, 0.3013], ["Cd", "2a", 0, 0, 0], ["Cd", "2c", 0, 0, 0.5], ["Se", "4i", 0.082, 0, 0.7495], ["Se", "4i", 0.3579, 0, 0.556], ["Br", "4i", 0.3641, 0, 0.9272]], "relaxed_in": "r²SCAN+rVV10", "starting_structure": "a calculated one from the Alexandria database"}, "values": {"refractive_index_at_long_wavelengths": 3.01, "electronic_permittivity": 9.04, "refractive_index_at_589_nm": 3.47, "refractive_index_at_589_nm_by_polarisation": {"at 36° from c": 3.12, "at 35° from a": 3.56, "along b": 3.71}, "birefringence_at_long_wavelengths": 0.366, "birefringence_at_589_nm": 0.588, "abbe_number": null, "onset_of_direct_absorption_at_1_per_μm_eV": 2.53, "onset_above_band_gap_eV": 0.51, "onset_of_direct_absorption_at_10_per_μm_eV": 2.76, "direct_absorption_at_589_nm_per_μm": 0.029, "efficiency_of_an_ideal_solar_cell_0.5_μm_thick_by_direct_absorption_percent": 10.6}, "ground_state": {"method": "r²SCAN+rVV10", "program": "dft", "energy_above_hull_meV_per_atom": 0, "magnetic_order": "none"}, "notes_on_the_results": {"notes": ["Every transition is moved up by 0.36 eV, which makes the least direct gap 2.02 eV, as in HSE06. That is also its band gap.", "The transition across r²SCAN+rVV10's least direct gap, at the zone-boundary point k = (1, 0, 0), is forbidden or nearly so: its Kane energy 2|p|²/m is under 0.01 eV. The first transition at that point whose mean Kane energy is 1 eV or more lies 0.65 eV higher.", "Direct absorption that is under 1 per μm, but can still matter in a thick piece, begins at the least direct gap of 2.02 eV.", "The polarisations' onsets lie close together: their spread, from where one reaches 1 per μm to where all do, is 0.08 eV.", "Up to 9 eV, the mean ε₂, smoothed by 0.1 eV, has a peak of 19 at 4.0 eV.", "Light of 589 nm lies above the direct gap, so the index there is the real part of a complex one, which we haven't tested and which can change fast with the wavelength. The mean index rises by 0.6445 from 656 to 486 nm, for an Abbe number of 3.8, which doesn't count, since the crystal absorbs at or near those wavelengths.", "Sunlight (AM1.5G) offers 14.2 mA/cm² above the band gap of 2.02 eV, of which a film 500 nm thick on a mirror, with no reflection at its front, absorbs 6.8. With only the radiative loss of a perfect absorber with that gap, a film's efficiency would be 10.6%.", "Spin–orbit coupling, which is left out, narrows the least direct gap by 0.38 eV, and may move the onsets by as much. The absorption at 589 nm could then be much stronger. A solar cell's efficiency could be far from this one."]}, "run_times": {"this_property": ["HSE06 single point with band energies (10 atoms, 48 k-points, bands at 4 k-points): 31 s on 16 vCPUs (Intel Xeon).", "r²SCAN+rVV10 single point with independent-particle optics (10 atoms, 81 k-points, 124 bands, k·p interpolation between the k-points): 51 s on 4 vCPUs (Intel Xeon).", "r²SCAN+rVV10 single point with independent-particle optics (10 atoms, 81 k-points, 1 k-point for the optics, 19 empty bands): 29 s on 4 vCPUs (Intel Xeon).", "Together these used 14 vCPU-minutes."]}}